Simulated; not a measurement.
{"formula": "RbH2PO4", "space_group": "I-42d", "property": "phonon spectrum", "method": {"name": "harmonic phonons by finite displacements in r²SCAN", "program": "Our DFT code for the forces and phonopy 4.13 for the interpolation, with our own scripts for the force constants and sums", "known_error": "In our tests of r²SCAN, 11 of 136 crystals with a measured structure had an imaginary mode, and in 7 crystals whose lowest mode was at 20i to 73i cm⁻¹, VASP's lay within 9 cm⁻¹ of it."}, "notes": ["The force constants are from frozen waves at 4 distinct wavevectors, on a superlattice that is at least 12 Å across.", "The LO–TO splitting is from Born charges and ε∞ found by perturbation theory in our DFT code with r²SCAN.", "The optical frequencies at Γ are without the shift of the longitudinal modes.", "The zone's boundary is listed only where a wave doubles the cell.", "The dispersion's lines are in the reciprocal axes of the conventional cell, and run from Γ up to the wave that doubles the primitive cell. A point with * is interpolated, which is least sure for the lowest branches, and can make a real mode imaginary. At ζ = 0 the longitudinal modes have their shift for that direction. A mode with * that lies below the lowest calculated one may be the interpolation's own error.", "A negative frequency is an imaginary one.", "Wavevectors q are in the reciprocal axes of the conventional cell.", "The remaining notes are on the crystal's structure and ground state.", "A real form can lie above another if it is made at high pressure or temperature. DFT can also misrank two forms, as r²SCAN puts rutile above anatase, and hcp Co above bcc.", "The gap in r²SCAN is typically 20 to 30% too narrow, by our tests."], "caution": "Some of these results are doubtful; see the notes after them.", "values": {"has_imaginary_modes": true, "most_imaginary_frequency_cm-1": -759, "most_imaginary_at": "Γ", "highest_frequency_cm-1": 1407, "optical_frequencies_at_gamma_cm-1": [-759, -744, -744, 81, 81, 84, 87, 87, 104, 104, 128, 134, 186, 186, 209, 315, 359, 389, 389, 398, 478, 539, 551, 551, 559, 681, 681, 694, 876, 981, 1088, 1099, 1099, 1178, 1178, 1191, 1216, 1302, 1305, 1307, 1307, 1349, 1359, 1370, 1370], "highest_longitudinal_frequency_at_gamma_cm-1": 1385, "frequencies_at_zone_boundary_cm-1": {"q = (0, 0, 1)": [-755, -755, 35, 35, 62, 62, 82, 82, 84, 84, 126, 126, 137, 137, 156, 156, 279, 279, 363, 363, 376, 376, 477, 477, 573, 573, 579, 579, 675, 675, 886, 886, 937, 937, 1122, 1122, 1153, 1153, 1260, 1260, 1300, 1300, 1308, 1308, 1359, 1359, 1400, 1400], "q = (1/2, 1/2, 0)": [-754, -754, 59, 59, 66, 66, 72, 72, 93, 93, 128, 128, 132, 132, 176, 176, 230, 230, 337, 337, 446, 446, 462, 462, 545, 545, 598, 598, 683, 683, 930, 930, 947, 947, 1104, 1104, 1172, 1172, 1270, 1270, 1291, 1291, 1330, 1330, 1362, 1362, 1383, 1383], "q = (1/2, 0, 1/2)": [-745, -742, -63, 48, 56, 66, 74, 85, 95, 99, 109, 117, 121, 130, 171, 190, 199, 306, 321, 359, 376, 412, 457, 466, 493, 566, 573, 636, 676, 689, 746, 908, 957, 1032, 1093, 1113, 1170, 1191, 1208, 1236, 1300, 1302, 1323, 1328, 1359, 1363, 1366, 1374]}, "dispersion_cm-1": {"(ζ, 0, 0)": {"ζ = 0": [-759, -744, 0, 0, 0, 46, 81, 83, 84, 87, 95, 104, 128, 134, 184, 186, 209, 315, 346, 359, 389, 398, 474, 478, 539, 551, 559, 677, 681, 694, 841, 876, 981, 1088, 1099, 1115, 1178, 1191, 1216, 1302, 1305, 1306, 1307, 1349, 1359, 1370, 1370, 1385], "ζ = 5/12*": [-794, -715, 20, 35, 59, 71, 77, 82, 84, 105, 111, 116, 130, 134, 170, 187, 197, 319, 324, 355, 364, 453, 461, 476, 534, 550, 570, 653, 677, 689, 856, 898, 963, 1033, 1097, 1123, 1163, 1179, 1226, 1284, 1304, 1306, 1327, 1328, 1359, 1365, 1381, 1395], "ζ = 1/2*": [-791, -718, 23, 42, 62, 68, 76, 82, 84, 110, 111, 123, 130, 136, 163, 180, 207, 309, 327, 359, 364, 452, 461, 476, 538, 552, 571, 642, 676, 687, 861, 905, 957, 1006, 1101, 1124, 1160, 1174, 1231, 1285, 1303, 1307, 1318, 1326, 1359, 1363, 1385, 1397], "ζ = 1": [-755, -755, 35, 35, 62, 62, 82, 82, 84, 84, 126, 126, 137, 137, 156, 156, 279, 279, 363, 363, 376, 376, 477, 477, 573, 573, 579, 579, 675, 675, 886, 886, 937, 937, 1122, 1122, 1153, 1153, 1260, 1260, 1300, 1300, 1308, 1308, 1359, 1359, 1400, 1400]}, "(ζ, ζ, 0)": {"ζ = 0": [-759, -744, 0, 0, 0, 46, 81, 83, 84, 87, 95, 104, 128, 134, 184, 186, 209, 315, 346, 359, 389, 398, 474, 478, 539, 551, 559, 677, 681, 694, 841, 876, 981, 1088, 1099, 1115, 1178, 1191, 1216, 1302, 1305, 1306, 1307, 1349, 1359, 1370, 1370, 1385], "ζ = 1/8*": [-759, -745, 8, 29, 34, 56, 80, 83, 83, 93, 96, 103, 128, 133, 182, 185, 204, 316, 332, 356, 396, 408, 474, 477, 537, 551, 561, 675, 677, 693, 847, 880, 977, 1088, 1089, 1115, 1177, 1189, 1218, 1292, 1297, 1310, 1320, 1345, 1359, 1369, 1372, 1385], "ζ = 1/4*": [-759, -748, 27, 46, 56, 69, 76, 80, 82, 101, 105, 115, 129, 133, 179, 183, 195, 302, 321, 350, 412, 426, 471, 474, 533, 550, 565, 657, 678, 690, 866, 893, 967, 1054, 1092, 1114, 1174, 1183, 1228, 1285, 1292, 1314, 1328, 1334, 1359, 1367, 1377, 1385], "ζ = 1/2": [-754, -754, 59, 59, 66, 66, 72, 72, 93, 93, 128, 128, 132, 132, 176, 176, 230, 230, 337, 337, 446, 446, 462, 462, 545, 545, 598, 598, 683, 683, 930, 930, 947, 947, 1104, 1104, 1172, 1172, 1270, 1270, 1291, 1291, 1330, 1330, 1362, 1362, 1383, 1383]}, "(0, 0, ζ)": {"ζ = 0": [-744, -744, -546, 0, 0, 0, 81, 81, 84, 87, 87, 104, 104, 134, 186, 186, 209, 214, 315, 359, 389, 389, 403, 478, 539, 551, 551, 563, 681, 681, 694, 876, 981, 1088, 1099, 1099, 1178, 1178, 1194, 1216, 1305, 1307, 1307, 1326, 1349, 1359, 1370, 1370], "ζ = 1/2*": [-754, -754, -321, 39, 39, 60, 60, 89, 93, 93, 93, 116, 116, 127, 178, 178, 192, 229, 321, 353, 383, 384, 384, 484, 500, 559, 559, 648, 667, 676, 676, 899, 969, 1052, 1107, 1107, 1167, 1167, 1214, 1248, 1304, 1306, 1306, 1318, 1362, 1365, 1365, 1385], "ζ = 3/4*": [-756, -756, 41, 41, 49, 67, 67, 75, 92, 92, 115, 127, 127, 127, 166, 166, 252, 297, 357, 369, 379, 379, 409, 483, 503, 568, 568, 634, 675, 675, 739, 918, 954, 996, 1116, 1116, 1158, 1158, 1237, 1266, 1297, 1307, 1307, 1310, 1361, 1361, 1379, 1405], "ζ = 1": [-755, -755, 35, 35, 62, 62, 82, 82, 84, 84, 126, 126, 137, 137, 156, 156, 279, 279, 363, 363, 376, 376, 477, 477, 573, 573, 579, 579, 675, 675, 886, 886, 937, 937, 1122, 1122, 1153, 1153, 1260, 1260, 1300, 1300, 1308, 1308, 1359, 1359, 1400, 1400]}}, "density_of_states": {"bin_width_cm-1": 100, "percent_of_modes": [15, 14, 3, 6, 7, 6, 6, 1, 1, 5, 2, 7, 6, 15, 0], "percent_imaginary": 4.9}, "mean_frequency_cm-1": null, "zero_point_energy_meV_per_atom": null, "vibrational_entropy_J_per_K_mol_atoms": null, "isochoric_heat_capacity_J_per_K_mol_atoms": null}, "structure": {"cell": {"a": 7.565, "c": 7.265}, "sites": [["Rb", "4a", 0, 0, 0], ["H", "8d", 0.3639, 0.25, 0.125], ["P", "4b", 0, 0, 0.5], ["O", "16e", 0.0916, 0.6406, 0.8711]], "relaxed_in": "r²SCAN", "starting_structure": "a calculated one from the Materials Project"}, "ground_state": {"method": "r²SCAN", "program": "our DFT code", "energy_above_hull_meV_per_atom": 10, "magnetic_order": "none"}, "notes_on_the_results": {"notes": ["There are imaginary modes at 4 of the 4 wavevectors that were calculated. The lowest calculated mode is 759i cm⁻¹ at Γ. It has 71% of its kinetic energy on H and 20% on P. H moves furthest. So the crystal would distort at 0 K, unless zero-point motion prevents it. Heat can make such a structure stable, which harmonic phonons can't show.", "The sums over the modes don't count as values, since they need every mode to be real. With every imaginary mode, which is 4.9% of all, taken as a real one of the same size, the sums over the zone give a mean frequency of 644 cm⁻¹, a zero-point energy of 119.8 meV per atom, and at 298 K an entropy of 16.9 and a heat capacity of 13.4 J/(K·mol of atoms). The lowest gap in the spectrum runs from 145 to 153 cm⁻¹.", "The remaining notes are on the crystal's structure and ground state.", "The crystal lies 10 meV per atom above another structure of this formula, one from the Materials Project in space group Fdd2."]}, "run_times": {"this_property": ["Our DFT code, r²SCAN single point, 15 runs (16 atoms, 4×4×4 k-mesh): 20 to 27 s each on 4 vCPUs (Intel Xeon), summing to 5.6 min.", "Our DFT code, r²SCAN single point, 44 runs (32 atoms, 32 k-points): 9 to 41 s each on 16 vCPUs (Intel Xeon), summing to 11 min.", "Our DFT code, r²SCAN DFPT permittivity and Born charges with their ground state (16 atoms, 45 k-points, further k-points of its own for the field's response): 11 s on 16 vCPUs (Intel Xeon).", "phonopy, phonon spectrum and thermal properties from given force constants (16 atoms): 4 s on 4 vCPUs (AMD EPYC).", "phonopy, phonon density of states from given force constants (16 atoms): 3 s on 4 vCPUs (AMD EPYC).", "phonopy, phonon dispersion from given force constants (16 atoms): 2 s on 4 vCPUs (AMD EPYC).", "Together these used 3.4 vCPU-hours."]}}